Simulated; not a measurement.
{"formula": "K3Am(PO4)2", "space_group": "P2_1/m", "property": "relaxed structure and formation energy", "method": {"name": "r²SCAN", "program": "dft", "known_error": "On compounds of Pa to Cm in our tests, with or without rVV10, it missed over 50 measured formation enthalpies by 0.07 to 0.08 eV per atom and 147 volumes by 2.2% on average."}, "notes": ["DFT took every step of the relaxation. No distortion of lower symmetry was looked for, except any that an order of spins or orbitals brings, so the crystal may be unstable against one.", "The values with spin–orbit coupling rest on a further run, with no atom moved and the spins started along c. All the others leave it out. With Pa to Cm we haven't tested the coupling's effect on the formation energy against measurement, and it can differ much between functionals and between programs.", "The hull is built from a list of measured and predicted phases of these elements, in the same method. Most of those were relaxed by a learned potential and then loosely by DFT, which in a few left the potential's cell as it was.", "In our tests the cohesive energies of Th to Cm missed by up to 1 eV per atom.", "The density takes Am's mass number as 243.", "A label such as K1 counts that element's sites, in the structure's order.", "Rough estimates, from structures that learned potentials relaxed, put some other structures of this formula higher, and DFT didn't calculate them.", "Nearly all the compounds of Am from which the hull is built are copies of like elements' compounds, so a missing competing phase is likelier than usual.", "A partly filled 5f shell has several states in r²SCAN, and a calculation can end in one that is up to 0.1 eV per atom above the lowest, with another gap and another ranking of the magnetic orders. In our tests against measurement, r²SCAN bound trivalent americium too weakly, by about 0.8 eV for each Am atom, and tetravalent by 0.4. So it can make americium divalent where it really isn't.", "The moments on americium are the spins alone, without the orbital moment. In trivalent americium, the usual kind, the orbital moment cancels the spin, so americium may really have no moment.", "Americium has no stable isotope, so this crystal is radioactive.", "With spin–orbit coupling a gap in r²SCAN is usually too narrow, so it needn't be nearer the real one than the gap without.", "r²SCAN can choose the wrong magnetic order, or give one to a crystal that really has none."], "structure": {"cell": {"a": 7.438, "b": 5.609, "c": 9.588, "beta": 91}, "sites": [["K", "2e", 0.0084, 0.25, 0.1906], ["K", "2e", 0.3009, 0.25, 0.9171], ["K", "2e", 0.8629, 0.25, 0.593], ["Am", "2e", 0.5092, 0.25, 0.291], ["P", "2e", 0.3049, 0.25, 0.5738], ["P", "2e", 0.7372, 0.25, 0.9128], ["O", "2e", 0.2157, 0.25, 0.427], ["O", "2e", 0.51, 0.25, 0.5556], ["O", "2e", 0.6807, 0.25, 0.0673], ["O", "2e", 0.9409, 0.25, 0.8987], ["O", "4f", 0.2471, 0.0252, 0.6554], ["O", "4f", 0.343, 0.5254, 0.1594]], "relaxed_in": "r²SCAN", "before_relaxation": {"source": "a guess, made by putting other elements into another crystal's structure, with its cell estimated from like compounds, by learned potentials and a fit to DFT's volumes", "space_group": "P2_1/m", "cell": {"a": 7.472, "b": 5.66, "c": 9.572, "beta": 90.92}, "sites": [["K", "2e", 0.005, 0.25, 0.1905], ["K", "2e", 0.2964, 0.25, 0.9165], ["K", "2e", 0.8587, 0.25, 0.5913], ["Am", "2e", 0.505, 0.25, 0.2905], ["P", "2e", 0.3077, 0.25, 0.5731], ["P", "2e", 0.7333, 0.25, 0.9133], ["O", "2e", 0.2165, 0.25, 0.4262], ["O", "2e", 0.5099, 0.25, 0.5484], ["O", "2e", 0.6781, 0.25, 0.0685], ["O", "2e", 0.9353, 0.25, 0.8995], ["O", "4f", 0.254, 0.0285, 0.6558], ["O", "4f", 0.3453, 0.5286, 0.1598]]}}, "values": {"formation_energy_eV_per_atom": -2.701, "energy_above_hull_meV_per_atom": 0, "cohesive_energy_eV_per_atom": 5.15, "band_gap_eV": 0.54, "gap_is_direct": false, "least_direct_gap_eV": 0.56, "density_g_per_cm3": 4.57, "volume_Å3_per_atom": 14.28, "magnetic_order": "ferromagnetic", "kind_of_order_is_decided_in_this_method": true, "net_moment_μB_per_formula_unit": 6.0, "formation_energy_with_spin_orbit_eV_per_atom": -2.711, "band_gap_with_spin_orbit_eV": 0.43, "dimensions_of_bonding": 3, "is_polar": false, "nearest_neighbours_Å": {"P–O": 1.52, "Am–O": 2.33, "K–O": 2.64}, "neighbours": {"K1": "9 O at 2.69 to 2.96 Å", "K2": "10 O at 2.68 to 3.15 Å", "K3": "11 O at 2.64 to 3.17 Å", "Am": "7 O at 2.33 to 2.56 Å [2 more O at 3.17 Å]", "P1 and P2": "4 O at 1.52 to 1.55 Å", "O1, O3, O5 and O6": "1 P at 1.55 Å, 1 Am at 2.33 to 2.56 Å and 4 K at 2.69 to 3.17 Å", "O2": "1 P at 1.54 Å, 1 Am at 2.54 Å and 1 K at 2.64 Å", "O4": "1 P at 1.52 Å and 5 K at 2.68 to 2.98 Å"}, "shortest_distances_of_other_pairs_Å": {"K–P": 3.22, "K–K": 3.44, "K–Am": 3.73}, "lowest_mixture_of_other_formulas": [{"formula": "K3PO4", "space_group": "Pnma", "share_of_atoms": 0.571, "formation_energy_eV_per_atom": -2.393, "structure_is_from": "the Materials Project"}, {"formula": "AmPO4", "space_group": "P2_1/c", "share_of_atoms": 0.429, "formation_energy_eV_per_atom": -2.998, "structure_is_by_analogy": true}], "energy_above_that_mixture_meV_per_atom": -49}, "notes_on_the_results": {"notes": ["Through its 7 O, Am shares an edge with 1 P, and corners with 5 P. Through its 4 O, P1 shares an edge with 1 Am, and corners with 2 Am. Through its 4 O, P2 shares corners with 3 Am. That count leaves out K.", "The formation energy is relative to bcc K, distorted double hcp Am (antiferromagnetic in r²SCAN, unlike the real metal), black P (measured enthalpies usually start from red P or else from white P, which lies higher) and O₂ molecules.", "The relaxed crystal is itself among the listed phases, one built by analogy with a form of K₃NdP₂O₈.", "The band gap is indirect, from a point near k = (0.46, 0.26, 0) to the zone-boundary point k = (0, 0.5, 0). Both edges of the gap belong to the majority spin. The least direct gap within one spin lies at a point near k = (0.47, 0.43, 0). r²SCAN puts the filled 5f levels of americium too high and the empty ones too low, so the real gap may be much wider than r²SCAN's, as it was by 1.5 to 2 eV in our tests of three dioxides. Here k is in the reciprocal axes of the conventional cell.", "Spin–orbit coupling changes the gap by at most a third, and on average narrows the direct gaps by under a third of the least one, so the bands are taken not to be inverted by it."]}, "run_times": {"relaxation_and_ground_state": ["r²SCAN single point, 17 runs (spin-polarised): from 24 s (28 atoms, 32 k-points, light settings) to 8.2 min (56 atoms, 16 k-points, light settings) on 16 vCPUs (Intel Xeon), summing to 32 min.", "r²SCAN single point, 2 runs (56 atoms, 54 k-points, spin-polarised): 7.2 to 8.6 min each on 32 vCPUs (Intel Xeon).", "r²SCAN relaxation, 2 runs (spin-polarised): 3.2 min (28 atoms, 48 k-points, 8 steps) and 4.0 min (56 atoms, 24 k-points, 2 steps) on 16 vCPUs (Intel Xeon).", "r²SCAN relaxation (56 atoms, 24 k-points, spin-polarised, 2 steps): 5.3 min on 32 vCPUs (Intel Xeon).", "r²SCAN single point with band energies, 3 runs (28 atoms, spin-polarised): from 62 s (32 k-points, bands at 23 k-points) to 2.7 min (96 k-points, bands at 120 k-points) on 16 vCPUs (Intel Xeon), summing to 5.7 min.", "r²SCAN+SOC single point with band energies, 2 runs (28 atoms, 32 k-points): 12 min (bands at 23 k-points) and 59 min (with a search for the band edges over many further k-points) on 16 vCPUs (Intel Xeon).", "Together these used 42 vCPU-hours."]}}